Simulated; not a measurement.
{"formula": "Ti8CrBi2", "space_group": "Immm", "property": "orbital make-up of the electronic states", "method": {"name": "r²SCAN, with Löwdin's projections of the states", "program": "our DFT code", "known_error": "In our tests on 61 crystals, our DFT code and VASP agreed within 0.05 eV on a centre and 1 point on a share nine times in ten, but another choice of orbitals often changes a share by 10 to 60% of itself, and typically moves a centre by 0.1 eV, or by 0.3 for an early metal's d and 0.7 for a metal's p."}, "notes": ["Our DFT code projects the states on free atoms' orbitals, made orthogonal by Löwdin's method, and our own script averages over energy, so counts and shares are approximate.", "A shell's centre is the mean energy of the middle 80% of its filled states, over all its element's atoms, and its marks are the means around their 10% and 90% points. Its count includes its share of the bonds, so a formally empty shell has one too.", "Energies are from the Fermi level, and states are counted down to −17 eV. A shell may have gaps between its marks, so its centre is a mean and needn't be a level. Weight in a distant band can pull a mark far out, and the centre too.", "Densities of states are of both spins, and are converged to about 5%, except beside narrow peaks and in dips. Those at the Fermi level are averaged over about 0.1 eV, so beside a steep edge they take in its tail.", "The rest of the states lies in shells that aren't named, such as most elements' outer s, or in no orbital, as between the atoms. Most metals' empty p shells aren't projected on, so their neighbours' counts and shares take in part of that weight.", "These states are calculated without spin–orbit coupling, which would split Bi 6p.", "The remaining notes are on the crystal's structure and ground state.", "r²SCAN puts the magnetic metals Cr, Fe and Co too low in energy beside many of their compounds, so one that has been made can seem unstable, most of all where that element is among its competing phases.", "r²SCAN can give a metal moments that are too large, or that the real one lacks, and can choose the wrong order."], "values": {"filled_shells": {"Ti 3d": {"electrons_per_atom": 3.0, "centre_eV": -1.46, "lower_mark_eV": -3.5, "upper_mark_eV": -0.3}, "Cr 3d": {"electrons_per_atom": 5.3, "centre_eV": -1.75, "lower_mark_eV": -2.5, "upper_mark_eV": -0.9}, "Bi 6s": {"electrons_per_atom": 1.6, "centre_eV": -12.22, "lower_mark_eV": -12.6, "upper_mark_eV": -10.0}, "Bi 6p": {"electrons_per_atom": 3.9, "centre_eV": -4.07, "lower_mark_eV": -5.6, "upper_mark_eV": -2.1}}, "states_at_the_fermi_level_per_eV_per_atom": 0.66, "mean_states_per_eV_per_atom_in_ranges_from_the_fermi_level": {"−1.5 to 0 eV": 1.04, "−0.3 to 0 eV": 0.78, "0 to 0.3 eV": 0.65, "0 to 1.5 eV": 1.12}, "shares_at_the_fermi_level_percent": {"Ti 3d": 85, "Cr 3d": 5, "Bi 6p": 2, "the rest": 7}, "states_at_the_fermi_level_per_eV_per_atom_of_its_element": {"Ti 3d": 0.77, "Cr 3d": 0.39, "Bi 6s": 0.006, "Bi 6p": 0.088}}, "structure": {"cell": {"a": 4.782, "b": 6.232, "c": 13.398}, "sites": [["Ti", "4g", 0, 0.2546, 0], ["Ti", "4i", 0, 0, 0.1649], ["Ti", "8l", 0, 0.2352, 0.3804], ["Cr", "2b", 0, 0.5, 0.5], ["Bi", "4j", 0.5, 0, 0.3085]], "relaxed_in": "r²SCAN", "starting_structure": "a calculated one from the Alexandria database"}, "ground_state": {"method": "r²SCAN", "program": "our DFT code", "energy_above_hull_meV_per_atom": 91, "magnetic_order": "antiferromagnetic"}, "notes_on_the_results": {"notes": ["Within 1.5 eV of the Fermi level the density of states, per eV and atom and averaged over about 0.1 eV, is highest (1.50) at the upper end of that range. Within 1.5 eV of the Fermi level it is lowest (0.66) at +0.15 eV."]}, "run_times": {"this_property": ["Our DFT code, r²SCAN single point with density of states (22 atoms, 144 k-points, 770-point k-mesh for the density of states, spin-polarised): 2.3 min on 16 vCPUs (Intel Xeon)."]}}